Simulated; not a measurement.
{"formula": "CaSnTe2", "space_group": "P4/mmm", "property": "band gap", "method": {"name": "HSE06, without phonons or spin–orbit coupling, but for the values that name the coupling", "program": "dft"}, "notes": ["The change that spin–orbit coupling makes to the gap is from HSE06 made self-consistent with it.", "The gap with the coupling is the one to compare with measurement.", "In our tests on 16 gaps under 4 eV, HSE06 with the coupling was 0.2 eV narrower than measured on average, and it can be 1 eV narrower in an ionic crystal.", "The remaining notes are on the crystal's structure and ground state.", "The ground state's two gaps alone don't show whether spin–orbit coupling has inverted the bands."], "caution": "Some of these results are doubtful; see the notes after them.", "values": {"band_gap_eV": 0.5, "gap_type": "direct", "valence_top_at": "R", "conduction_bottom_at": "R", "least_direct_gap_eV": 0.5, "band_gap_with_spin_orbit_eV": 0.25, "least_direct_gap_with_spin_orbit_eV": 0.25}, "structure": {"cell": {"a": 4.489, "c": 6.36}, "sites": [["Ca", "1a", 0, 0, 0], ["Sn", "1d", 0.5, 0.5, 0.5], ["Te", "1b", 0, 0, 0.5], ["Te", "1c", 0.5, 0.5, 0]], "relaxed_in": "r²SCAN+rVV10", "starting_structure": "a calculated one from the Alexandria database"}, "ground_state": {"method": "r²SCAN+rVV10", "program": "dft", "energy_above_hull_meV_per_atom": 11, "band_gap_eV": 0.38, "band_gap_with_spin_orbit_eV": 0.12, "magnetic_order": "none"}, "notes_on_the_results": {"notes": ["In so narrow a gap the coupling may have inverted the bands, which this calculation doesn't check."], "on_the_method": {"known_error": "In our tests on 27 semiconductors to which it gave under 1 eV, HSE06 missed the measured gap by 0.2 eV on average."}}, "run_times": {"this_property": ["HSE06 single point with band energies (4 atoms, 108 k-points, bands at 2 k-points): 13 s on 16 vCPUs (AMD EPYC).", "HSE06+SOC single point (4 atoms, 108 k-points): 47 s on 16 vCPUs (AMD EPYC).", "HSE06+SOC single point with band energies, 3 runs (4 atoms, 108 k-points, bands at 4 k-points): 86 s to 1.7 min each on 16 vCPUs (AMD EPYC), summing to 4.8 min.", "Together these used 94 vCPU-minutes."]}}